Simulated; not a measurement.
{"formula": "LaCo9Si4", "space_group": "I4/mcm", "property": "magnetic moments under pressure", "method": {"name": "r²SCAN, from cells of slightly less and more volume with the shape and atoms relaxed, at 0 K", "program": "dft", "known_error": "In our tests of r²SCAN on three strongly magnetic metals, the net moment's fall with pressure was within 12% of the measured one in two of them, but three times too small in YFe₂, and in 29 crystals whose d ln m/d ln V was 1 or more, another meta-GGA found no magnetic order in half, and typically differed by a factor of two in the rest."}, "notes": ["The remaining notes are on the crystal's structure and ground state.", "r²SCAN can give a metal moments that are too large, or that the real one lacks, and can choose the wrong order."], "structure": {"cell": {"a": 7.725, "c": 11.616}, "sites": [["La", "4a", 0, 0, 0.25], ["Co", "4d", 0, 0.5, 0], ["Co", "16k", 0.0676, 0.1972, 0], ["Co", "16l", 0.1272, 0.6272, 0.3201], ["Si", "16l", 0.1674, 0.6674, 0.1236]], "relaxed_in": "r²SCAN", "starting_structure": "a calculated one from the Materials Project"}, "values": {"log_moment_slope_with_log_volume": 0.96, "hydrostatic_bulk_modulus_GPa": 190}, "ground_state": {"method": "r²SCAN", "program": "dft", "energy_above_hull_meV_per_atom": 0, "magnetic_order": "ferromagnetic"}, "notes_on_the_results": {"notes": ["With 2% less and more volume (steps of 0.02 in ln V), and the shape and atoms relaxed, in the same magnetic order, the pressure changes by +3.99 and −3.59 GPa, which is a bulk modulus of 190 GPa. Each 1% of volume changes a by 0.32% and c by 0.37%.", "The integral of the spin density's size, which is 0.91 μB per atom, changes by −1.74% when squeezed and by +2.12% when stretched, so d ln m/d ln V is 0.96. The net moment changes by −0.095 and +0.153 μB per formula unit."]}, "run_times": {"this_property": ["r²SCAN relaxation in a fixed cell, 5 runs (28 atoms, 245 k-points, spin-polarised): from 52 s (2 steps) to 85 s (4 steps) on 16 vCPUs (AMD EPYC), summing to 5.4 min."]}}